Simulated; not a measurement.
{"formula": "MoO3", "space_group": "R3c", "property": "Bader charges", "method": {"name": "r²SCAN, with Bader's analysis of the density", "program": "our DFT code", "known_error": "In our tests on over 100 crystals, our DFT code's and VASP's mean charges of an element differed by 0.01 e in the median, and by about 0.3 e at most, in perchlorates, where our DFT code's match a calculation with all the electrons."}, "notes": ["A Bader charge is not an oxidation state: in a salt it's usually smaller, and in an alloy it also counts how the atoms share the space.", "Our own script averages the atoms' charges, and gives any maximum of the density on a bond between two like atoms of a non-metal or metalloid to those atoms.", "The remaining notes are on the crystal's structure and ground state.", "The gap in r²SCAN is typically 20 to 30% too narrow, by our tests."], "caution": "The crystal's structure or ground state is in some doubt; see the notes after the results.", "values": {"mean_charges_e": {"Mo": 2.88, "O": -0.96}, "mean_basin_volumes_Å3": {"Mo": 9.0, "O": 14.7}}, "structure": {"cell": {"a": 5.266, "c": 13.459}, "sites": [["Mo", "6a", 0, 0, 0], ["O", "18b", 0.0002, 0.4286, 0.2747]], "relaxed_in": "r²SCAN", "starting_structure": "a calculated one from the Alexandria database"}, "ground_state": {"method": "r²SCAN", "program": "our DFT code", "energy_above_hull_meV_per_atom": 14, "magnetic_order": "none"}, "notes_on_the_results": {"notes": ["The remaining notes are on the crystal's structure and ground state.", "The crystal's relaxation began in space group Cc with 8 atoms in the primitive cell, and ended within 0.03 Å of the higher symmetry of space group R3c.", "The crystal lies 14 meV per atom above another structure of this formula, one from the Materials Project in space group P2_1/c."]}, "run_times": {"this_property": ["Our DFT code, r²SCAN single point with Bader charges (8 atoms, 7×7×7 k-mesh): 13 s on 4 vCPUs (AMD EPYC)."]}}